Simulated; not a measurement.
{"formula": "Na3WN3", "space_group": "Cc", "property": "effective masses", "method": {"name": "r²SCAN without spin–orbit coupling or phonons, as the bare bands' conductivity masses, averaged over each edge's carriers at 300 K", "program": "The DFT code and BoltzTraP2 26.3.1", "known_error": "We have no test on bands as narrow as its holes', whose masses depend strongly on the functional, and whose real carriers often hop as small polarons, while in our tests the electrons' masses of 12 semiconductors were 8% off HSE06's."}, "notes": ["A carrier's mass is the harmonic mean over directions.", "The distance to the next band is the least at one k-point, among the states within 0.1 eV of the edge.", "Spin–orbit coupling on its heavy atoms can change the masses markedly.", "The remaining notes are on the crystal's structure and ground state.", "The gap in r²SCAN is typically 20 to 30% too narrow, by our tests."], "structure": {"cell": {"a": 13.655, "b": 11.001, "c": 6.361, "beta": 117.06}, "sites": [["Na", "4a", 0, 0.0219, 0], ["Na", "4a", 0.0185, 0.4859, 0.4373], ["Na", "4a", 0.1322, 0.2894, 0.8983], ["Na", "4a", 0.2524, 0.0359, 0.9682], ["Na", "4a", 0.2607, 0.4822, 0.6758], ["Na", "4a", 0.3719, 0.2354, 0.3972], ["W", "4a", 0.1368, 0.2375, 0.3721], ["W", "4a", 0.3891, 0.2598, 0.9407], ["N", "4a", 0.1416, 0.392, 0.2753], ["N", "4a", 0.1748, 0.1337, 0.1984], ["N", "4a", 0.2423, 0.2225, 0.6985], ["N", "4a", 0.3806, 0.3892, 0.1085], ["N", "4a", 0.4372, 0.1301, 0.138], ["N", "4a", 0.4879, 0.3026, 0.8121]], "relaxed_in": "r²SCAN", "starting_structure": "a measured one from the Crystallography Open Database"}, "values": {"electron_mass_mₑ": 0.83, "electron_masses_by_direction_mₑ": {"at 2° from the normal to the bc plane": 0.53, "along b": 0.94, "at 2° from c": 1.5}, "electron_density_of_states_mass_mₑ": 0.88, "effective_density_of_conduction_states_at_300_K_per_cm3": 2.1e+19, "conduction_bottom_at": "Γ", "distance_to_the_next_conduction_band_eV": 0.65, "hole_mass_mₑ": 5.4, "hole_masses_by_direction_mₑ": {"at 10° from the normal to the ab plane": 2.5, "at 10° from a": 11, "along b": 14}, "hole_density_of_states_mass_mₑ": 5.4, "effective_density_of_valence_states_at_300_K_per_cm3": 3.2e+20, "valence_top_at": "Γ", "distance_to_the_next_valence_band_eV": 0.0}, "ground_state": {"method": "r²SCAN", "program": "dft", "energy_above_hull_meV_per_atom": 0, "magnetic_order": "none"}, "run_times": {"this_property": ["r²SCAN single point with band energies, 5 runs (28 atoms, 24 k-points): from 22 s (bands at 39 k-points) to 74 s (bands at 320 k-points) on 16 vCPUs (AMD EPYC), summing to 5.0 min.", "BoltzTraP2, band interpolation and Boltzmann transport (28 atoms, 7 bands, 530 irreducible k-points): 4 s on 4 vCPUs (Intel Xeon).", "Together these used 80 vCPU-minutes."]}}